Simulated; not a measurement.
{"formula": "Mn2AlB2", "space_group": "Cmmm", "property": "vacancy", "of": {"defect": "Mn vacancy", "charge": 0}, "method": {"name": "r²SCAN supercell, relaxed in a fixed cell", "program": "dft", "known_error": "In 25 pure metals the vacancy's energy was 0.3 eV from the measured one on average and up to 1.1 eV off; no alloy or metallic compound was checked, and of magnetic compounds only two oxides, whose O vacancies were 0.3 and 0.9 eV too high."}, "notes": ["It is in an antiferromagnetic supercell of 100 atoms that repeats every 10.9 Å.", "In the compound the chemical potential of Mn is at most its element's, and wherever it is lower, the vacancy costs less by as much.", "The remaining notes are on the crystal's structure and ground state.", "r²SCAN can give a metal moments that are too large, or that the real one lacks, and can choose the wrong order."], "structure": {"cell": {"a": 2.965, "b": 11.079, "c": 2.921}, "sites": [["Mn", "4i", 0, 0.1442, 0], ["Al", "2c", 0.5, 0, 0.5], ["B", "4j", 0, 0.2924, 0.5]], "relaxed_in": "r²SCAN", "starting_structure": "a measured one from the Crystallography Open Database"}, "values": {"formation_energy_with_its_atom_put_in_its_element_eV": 1.91, "the_same_with_no_atom_moved_eV": 2.1, "element_as": "antiferromagnetic δ-Mn (space group Im-3m, lower in r²SCAN than its usual form)", "change_of_net_moment_muB": 3.0}, "ground_state": {"method": "r²SCAN", "program": "dft", "energy_above_hull_meV_per_atom": 0, "magnetic_order": "antiferromagnetic"}, "notes_on_the_results": {"notes": ["Relaxing moves the nearest atoms: 6 B by 0.03 Å inwards on average; 4 Al by 0.05 Å inwards on average.", "A learned potential (PET-OMat) gave DFT its first guess, and found no other low minimum by pushing the atoms around this vacancy."]}, "run_times": {"this_property": ["The learned potential PET-OMat, relaxations of a supercell with a vacancy (99 atoms, 1 defect position): 33 s on 16 vCPUs (Intel Xeon).", "r²SCAN relaxation in a fixed cell, 2 runs (16 k-points, spin-polarised): 66 s (99 atoms, 5 steps) and 1.8 min (100 atoms, 4 steps) on 16 vCPUs (AMD EPYC).", "r²SCAN single point, 3 runs (spin-polarised): from 54 s (10 atoms, 1,440 k-points) to 5.0 min (99 atoms, 144 k-points) on 16 vCPUs (AMD EPYC), summing to 7.3 min.", "r²SCAN single point (10 atoms, 160 k-points, spin-polarised): 7 s on 4 vCPUs (AMD EPYC).", "Together these used 2.9 vCPU-hours.", "Its runs, timed or not, include those on the perfect crystal, but not any shared ones behind its element's energy."]}}